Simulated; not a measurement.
{"formula": "Cd2TeSe", "space_group": "P3m1", "property": "refractive index and optical absorption", "method": {"name": "r²SCAN+rVV10 by independent particles, moved to HSE06's gap, without excitons, local fields, phonons or spin–orbit coupling", "program": "dft", "known_error": "In our tests on 54 crystals with direct gaps over 1.2 eV, it missed the refractive index measured below the gap by 3% on average, while Abbe numbers were about a quarter too high, and absorption near the edge was often only half the measured."}, "notes": ["If p, d or f levels of Te form a band edge, spin–orbit coupling mixes them, which can shrink the spread between polarisations.", "The onsets share the error of HSE06's gap. In our tests on 150 semiconductors to which it gave 1 to 4 eV, HSE06 missed the measured gap by 0.3 eV on average, and was up to about 1 eV too narrow in ionic ones.", "The remaining notes are on the crystal's structure and ground state.", "Without spin–orbit coupling, a narrow gap in r²SCAN+rVV10 of a compound of Sb, Te, Hg or Tl can be too wide as well as too narrow.", "With spin–orbit coupling a gap in r²SCAN+rVV10 is usually too narrow, so it needn't be nearer the real one than the gap without."], "caution": "Some of these results are doubtful; see the notes after them.", "structure": {"cell": {"a": 4.459, "c": 7.303}, "sites": [["Cd", "1a", 0, 0, 0], ["Cd", "1b", "1/3", "2/3", 0.4678], ["Te", "1a", 0, 0, 0.613], ["Se", "1b", "1/3", "2/3", 0.1059]], "relaxed_in": "r²SCAN+rVV10", "starting_structure": "a calculated one from the Materials Project"}, "values": {"refractive_index_at_long_wavelengths": 2.59, "electronic_permittivity": 6.71, "refractive_index_at_589_nm": 2.75, "refractive_index_at_589_nm_by_polarisation": {"across c": 2.73, "along c": 2.79}, "birefringence_at_long_wavelengths": 0.029, "birefringence_at_589_nm": 0.061, "abbe_number": null, "onset_of_direct_absorption_at_1_per_μm_eV": 1.17, "onset_above_band_gap_eV": 0.1, "onset_of_direct_absorption_at_10_per_μm_eV": 3.0, "direct_absorption_at_589_nm_per_μm": 3.8, "efficiency_of_an_ideal_solar_cell_0.5_μm_thick_by_direct_absorption_percent": 28.0}, "ground_state": {"method": "r²SCAN+rVV10", "program": "dft", "energy_above_hull_meV_per_atom": 21, "magnetic_order": "none"}, "notes_on_the_results": {"notes": ["Every transition is moved up by 0.43 eV, which makes the least direct gap 1.07 eV, as in HSE06. That is also its band gap.", "The transition across r²SCAN+rVV10's least direct gap, at Γ, is allowed: its Kane energy 2|p|²/m is 2.83 eV, as a mean over polarisations (4.2 across c and 0.00 along c). That is summed over the 2 transitions within about 0.03 eV of the lowest.", "Some polarisation reaches 1 per μm at 1.11 eV, and at 1.44 eV all of them do, a spread of 0.33 eV. By axis, it is first reached at 1.11 eV across c and 1.44 eV along c.", "Up to 8 eV, the mean ε₂, smoothed, has peaks of 11 at 4.6 eV and 9.6 at 6.3 eV.", "Light of 589 nm lies above the direct gap, so the index there is the real part of a complex one, which we haven't tested and which can change fast with the wavelength. The mean index rises by 0.1171 from 656 to 486 nm, for an Abbe number of 14.9, which doesn't count, since the crystal absorbs at or near those wavelengths.", "Sunlight (AM1.5G) offers 44.9 mA/cm² above the band gap of 1.07 eV, of which a film 500 nm thick on a mirror, with no reflection at its front, absorbs 39.3. With only the radiative loss of a perfect absorber with that gap, a film's efficiency would be 28.0%.", "Spin–orbit coupling, which is left out, narrows the least direct gap by 0.29 eV, and may move the onsets by as much. The absorption at 589 nm could then be much stronger.", "The remaining notes are on the crystal's structure and ground state.", "Another structure of this formula, one from the Materials Project in space group P-4m2, lies 6 meV per atom below the crystal."]}, "run_times": {"this_property": ["HSE06 single point (4 atoms, 144 k-points): 11 s on 16 vCPUs (AMD EPYC).", "r²SCAN+rVV10 single point with independent-particle optics, 2 runs (4 atoms, 288 k-points): 17 s (1 k-point for the optics, 8 empty bands) and 87 s (23 empty bands) on 4 vCPUs (AMD EPYC).", "Together these used 9.9 vCPU-minutes."]}}